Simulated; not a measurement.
{"formula": "NbRuIrPt", "space_group": "Pmmm", "property": "Mössbauer parameters", "of": {"nucleus": "193Ir"}, "method": {"name": "r²SCAN", "program": "dft", "known_error": "These runs use's own PAW data, which differ from the ground state's."}, "notes": ["Spin–orbit coupling is left out, which can move the gradients at and beside Ir and Pt. In our tests it moved some heavy elements' by next to nothing, and Bi's in Bi₂Se₃ by over half."], "values": {"sites": {"Ir": {"isomer_shift_mm_per_s": 0.68, "quadrupole_splitting_mm_per_s": 0.82, "Vzz_1e21_V_per_m2": 5.29, "asymmetry": 0.16, "Vzz_axis": "along a"}}}, "structure": {"cell": {"a": 3.828, "b": 3.909, "c": 3.977}, "sites": [["Nb", "1a", 0, 0, 0], ["Ru", "1f", 0.5, 0.5, 0], ["Ir", "1d", 0.5, 0, 0.5], ["Pt", "1g", 0, 0.5, 0.5]], "relaxed_in": "r²SCAN", "starting_structure": "a calculated one from the Alexandria database"}, "ground_state": {"method": "r²SCAN", "program": "dft", "energy_above_hull_meV_per_atom": 5, "magnetic_order": "none"}, "notes_on_the_results": {"notes": ["The parameters are for atoms at rest. Velocities are for the γ ray of 73 keV. The splitting has the sign of eQVzz, for the ground level's tabulated quadrupole moment Q of +751 mb (Stone, IAEA, INDC(NDS)-0833, 2021).", "By Löwdin's projections in the DFT code, Ir's d orbitals hold 7.90 electrons, and dxy + dx²−y² − (dxz + dyz)/2 − dz² is −0.01, with z along the axis of Vzz. These counts move charge from anions to cations, so they compare only between sites with like neighbours, and to about 0.03 electron. A positive imbalance makes Vzz more positive, but uneven p orbitals, which aren't counted, often outweigh it.", "The isomer shift is against Ir metal, from the density at the nucleus by a straight line that is fitted to the measured shifts of 7 sites. So few sites make the known error itself unsure, and five of them are complex ions, which we calculated in salts of our own choice."]}, "run_times": {"this_property": ["r²SCAN single point with electric field gradients (4 atoms, 16,758 k-points): 5.8 min on 4 vCPUs (Intel Xeon).", "r²SCAN single point with electric field gradients on a coarser k-mesh as a check (4 atoms, 6,656 k-points): 47 s on 4 vCPUs (Intel Xeon).", "r²SCAN single point (4 atoms, 3,456 k-points): 38 s on 4 vCPUs (AMD EPYC).", "Together these used 29 vCPU-minutes."]}}